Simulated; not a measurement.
{"formula": "C12H18Au2CuN6", "space_group": "P2_1", "property": "electric field gradients and quadrupole couplings", "method": {"name": "r²SCAN+rVV10", "program": "dft", "known_error": "These runs use the DFT code's usual PAW data, as the ground state did."}, "notes": ["The gradients are for atoms at rest. Vzz is the tensor's principal value of largest size. A coupling is the size of eQVzz/h, for the isotope's tabulated quadrupole moment Q (Stone, IAEA, INDC(NDS)-0833, 2021). A site's number counts its element's sites in the structure's order.", "Spin–orbit coupling is left out, which can move the gradients at and beside Au. In our tests it moved some heavy elements' by next to nothing, and Bi's in Bi₂Se₃ by over half.", "The gradients are those of the magnetic state, whose order, uneven filling of the orbitals or slight distortion can give a site a gradient or an asymmetry that the structure's symmetry forbids. Where it makes a site's atoms differ, the largest is given. An NQR line leaves out the hyperfine field of that order, which would split it.", "Our tests had no ²H, and no ¹⁴N in a molecule. Where water or a CH₃, NH₃ or NH₄ group turns, a measured coupling is an average, and can be far smaller.", "The remaining notes are on the crystal's structure and ground state.", "Without a U, the gap in r²SCAN+rVV10 of a compound with moments on an open d shell can be several times too narrow.", "r²SCAN+rVV10 can choose the wrong magnetic order, or give one to a crystal that really has none."], "caution": "Some of these results are doubtful; see the notes after them.", "structure": {"cell": {"a": 8.452, "b": 11.115, "c": 8.81, "beta": 100.93}, "sites": [["Cu", "2a", 0.0736, 0.0068, 0.176], ["Au", "2a", 0.4776, 0.5234, 0.1802], ["Au", "2a", 0.4989, 0.7701, 0.9696], ["C", "2a", 0.0588, 0.7319, 0.7239], ["C", "2a", 0.0489, 0.762, 0.3067], ["C", "2a", 0.1499, 0.4103, 0.641], ["C", "2a", 0.1961, 0.5402, 0.6824], ["C", "2a", 0.2472, 0.5284, 0.0845], ["C", "2a", 0.3009, 0.5909, 0.5746], ["C", "2a", 0.299, 0.017, 0.7011], ["C", "2a", 0.2954, 0.3306, 0.6358], ["C", "2a", 0.3227, 0.8489, 0.0503], ["C", "2a", 0.3229, 0.1905, 0.1055], ["C", "2a", 0.4073, 0.3847, 0.5369], ["C", "2a", 0.4519, 0.5134, 0.5868], ["N", "2a", 0.0422, 0.6039, 0.6827], ["N", "2a", 0.0514, 0.3661, 0.7524], ["N", "2a", 0.1113, 0.5295, 0.0279], ["N", "2a", 0.1745, 1.014, 0.6181], ["N", "2a", 0.222, 0.8978, 0.0988], ["N", "2a", 0.2181, 0.1396, 0.1451], ["H", "2a", 0.0295, 0.0926, 0.4241], ["H", "2a", 0.0224, 0.1924, 0.6502], ["H", "2a", 0.1324, 0.7803, 0.6551], ["H", "2a", 0.0695, 0.4111, 0.5277], ["H", "2a", 0.1017, 0.7234, 0.2146], ["H", "2a", 0.0601, 0.273, 0.2934], ["H", "2a", 0.1137, 0.7401, 0.8456], ["H", "2a", 0.1448, 0.7931, 0.3989], ["H", "2a", 0.1273, 0.3422, 0.8523], ["H", "2a", 0.234, 0.59, 0.4551], ["H", "2a", 0.2655, 0.5444, 0.8008], ["H", "2a", 0.2563, 0.2407, 0.5951], ["H", "2a", 0.3343, 0.684, 0.6056], ["H", "2a", 0.3486, 0.3835, 0.4145], ["H", "2a", 0.3628, 0.3195, 0.7548], ["H", "2a", 0.5329, 0.5523, 0.5172], ["H", "2a", 0.5172, 0.5134, 0.7066], ["H", "2a", 0.4846, 0.8289, 0.4533]], "relaxed_in": "r²SCAN+rVV10", "starting_structure": "a measured one from the Crystallography Open Database"}, "values": {"sites": {"Cu": {"Vzz_1e21_V_per_m2": -12.2, "asymmetry": 0.24, "isotope": "63Cu", "quadrupole_coupling_size_MHz": 64.7, "highest_NQR_line_MHz": 32.6}, "Au1": {"Vzz_1e21_V_per_m2": -89.5, "asymmetry": 0.05, "Vzz_axis": "towards a neighbouring C", "isotope": "197Au", "quadrupole_coupling_size_MHz": 1184, "highest_NQR_line_MHz": 592}, "Au2": {"Vzz_1e21_V_per_m2": -88.5, "asymmetry": 0.17, "Vzz_axis": "towards a neighbouring C", "isotope": "197Au", "quadrupole_coupling_size_MHz": 1171, "highest_NQR_line_MHz": 588}, "C1": {"Vzz_1e21_V_per_m2": 3.13, "asymmetry": 0.03}, "C2": {"Vzz_1e21_V_per_m2": 3.24, "asymmetry": 0.14}, "C3": {"Vzz_1e21_V_per_m2": 2.93, "asymmetry": 0.21}, "C4": {"Vzz_1e21_V_per_m2": 2.78, "asymmetry": 0.11}, "C5": {"Vzz_1e21_V_per_m2": -5.83, "asymmetry": 0.01}, "C6": {"Vzz_1e21_V_per_m2": 0.56, "asymmetry": 0.55}, "C7": {"Vzz_1e21_V_per_m2": -5.76, "asymmetry": 0.02}, "C8": {"Vzz_1e21_V_per_m2": 0.69, "asymmetry": 0.96}, "C9": {"Vzz_1e21_V_per_m2": -5.66, "asymmetry": 0.02}, "C10": {"Vzz_1e21_V_per_m2": -5.68, "asymmetry": 0.01}, "C11": {"Vzz_1e21_V_per_m2": 0.51, "asymmetry": 0.79}, "C12": {"Vzz_1e21_V_per_m2": 0.7, "asymmetry": 0.95}, "N1": {"Vzz_1e21_V_per_m2": -5.74, "asymmetry": 0.36, "isotope": "14N", "quadrupole_coupling_size_MHz": 2.84, "highest_NQR_line_MHz": 2.38}, "N2": {"Vzz_1e21_V_per_m2": -5.95, "asymmetry": 0.17, "isotope": "14N", "quadrupole_coupling_size_MHz": 2.94, "highest_NQR_line_MHz": 2.33}, "N3": {"Vzz_1e21_V_per_m2": -7.29, "asymmetry": 0.02, "isotope": "14N", "quadrupole_coupling_size_MHz": 3.6, "highest_NQR_line_MHz": 2.72}, "N4": {"Vzz_1e21_V_per_m2": -8.28, "asymmetry": 0.02, "isotope": "14N", "quadrupole_coupling_size_MHz": 4.09, "highest_NQR_line_MHz": 3.09}, "N5": {"Vzz_1e21_V_per_m2": -5.61, "asymmetry": 0.07, "isotope": "14N", "quadrupole_coupling_size_MHz": 2.77, "highest_NQR_line_MHz": 2.13}, "N6": {"Vzz_1e21_V_per_m2": -5.83, "asymmetry": 0.08, "isotope": "14N", "quadrupole_coupling_size_MHz": 2.88, "highest_NQR_line_MHz": 2.22}, "H1": {"Vzz_1e21_V_per_m2": 2.91, "asymmetry": 0.12, "isotope": "2H", "quadrupole_coupling_size_MHz": 0.201, "highest_NQR_line_MHz": 0.157}, "H2": {"Vzz_1e21_V_per_m2": 2.56, "asymmetry": 0.08, "isotope": "2H", "quadrupole_coupling_size_MHz": 0.177, "highest_NQR_line_MHz": 0.136}, "H3": {"Vzz_1e21_V_per_m2": 2.65, "asymmetry": 0.06, "isotope": "2H", "quadrupole_coupling_size_MHz": 0.183, "highest_NQR_line_MHz": 0.14}, "H4": {"Vzz_1e21_V_per_m2": 2.42, "asymmetry": 0.05, "isotope": "2H", "quadrupole_coupling_size_MHz": 0.167, "highest_NQR_line_MHz": 0.128}, "H5": {"Vzz_1e21_V_per_m2": 2.66, "asymmetry": 0.08, "isotope": "2H", "quadrupole_coupling_size_MHz": 0.184, "highest_NQR_line_MHz": 0.142}, "H6": {"Vzz_1e21_V_per_m2": 2.7, "asymmetry": 0.07, "isotope": "2H", "quadrupole_coupling_size_MHz": 0.186, "highest_NQR_line_MHz": 0.143}, "H7": {"Vzz_1e21_V_per_m2": 2.66, "asymmetry": 0.07, "isotope": "2H", "quadrupole_coupling_size_MHz": 0.184, "highest_NQR_line_MHz": 0.141}, "H8": {"Vzz_1e21_V_per_m2": 2.66, "asymmetry": 0.08, "isotope": "2H", "quadrupole_coupling_size_MHz": 0.184, "highest_NQR_line_MHz": 0.142}, "H9": {"Vzz_1e21_V_per_m2": 3.27, "asymmetry": 0.1, "isotope": "2H", "quadrupole_coupling_size_MHz": 0.226, "highest_NQR_line_MHz": 0.175}, "H10": {"Vzz_1e21_V_per_m2": 2.58, "asymmetry": 0.01, "isotope": "2H", "quadrupole_coupling_size_MHz": 0.179, "highest_NQR_line_MHz": 0.134}, "H11": {"Vzz_1e21_V_per_m2": 2.48, "asymmetry": 0.04, "isotope": "2H", "quadrupole_coupling_size_MHz": 0.171, "highest_NQR_line_MHz": 0.13}, "H12": {"Vzz_1e21_V_per_m2": 2.63, "asymmetry": 0.03, "isotope": "2H", "quadrupole_coupling_size_MHz": 0.182, "highest_NQR_line_MHz": 0.138}, "H13": {"Vzz_1e21_V_per_m2": 2.64, "asymmetry": 0.02, "isotope": "2H", "quadrupole_coupling_size_MHz": 0.182, "highest_NQR_line_MHz": 0.137}, "H14": {"Vzz_1e21_V_per_m2": 2.57, "asymmetry": 0.02, "isotope": "2H", "quadrupole_coupling_size_MHz": 0.178, "highest_NQR_line_MHz": 0.134}, "H15": {"Vzz_1e21_V_per_m2": 2.53, "asymmetry": 0.04, "isotope": "2H", "quadrupole_coupling_size_MHz": 0.175, "highest_NQR_line_MHz": 0.133}, "H16": {"Vzz_1e21_V_per_m2": 2.65, "asymmetry": 0.02, "isotope": "2H", "quadrupole_coupling_size_MHz": 0.183, "highest_NQR_line_MHz": 0.139}, "H17": {"Vzz_1e21_V_per_m2": 2.6, "asymmetry": 0.02, "isotope": "2H", "quadrupole_coupling_size_MHz": 0.18, "highest_NQR_line_MHz": 0.136}, "H18": {"Vzz_1e21_V_per_m2": 2.66, "asymmetry": 0.02, "isotope": "2H", "quadrupole_coupling_size_MHz": 0.184, "highest_NQR_line_MHz": 0.139}}}, "ground_state": {"method": "r²SCAN+rVV10", "program": "dft", "energy_above_hull_meV_per_atom": 219, "magnetic_order": "antiferromagnetic", "kind_of_order_is_decided_in_this_method": false}, "notes_on_the_results": {"notes": ["By Löwdin's projections in the DFT code, Au1's d orbitals hold 9.50 electrons, and dxy + dx²−y² − (dxz + dyz)/2 − dz² is +0.38, with z along the axis of Vzz; Au2's d orbitals hold 9.49 electrons, and dxy + dx²−y² − (dxz + dyz)/2 − dz² is +0.38, with z along the axis of Vzz. These counts move charge from anions to cations, so they compare only between sites with like neighbours, and to about 0.03 electron. A positive imbalance makes Vzz more positive, but uneven p orbitals, which aren't counted, often outweigh it.", "The gradient at Au1 and Au2 is less sure than the known error says. Those of linear gold(I) were 11 to 38% too small, and those of square-planar gold(III) up to 1.9 mm/s off, most of all where the measured one is near zero.", "Where the asymmetry is near 1, Vzz's sign and axis say little.", "The remaining notes are on the crystal's structure and ground state.", "Its volume ends 9% smaller and its cell's c ends 10% shorter than in the measured structure from which it began. The calculation leaves out thermal and zero-point expansion.", "The magnetic order is undecided, since the lowest states are too close to rank with confidence.", "The gap depends on the order: in r²SCAN+rVV10 and on the same k-points, another state, with a net moment of 1.0 μB per formula unit, has a gap that is 0.11 eV narrower."]}, "run_times": {"this_property": ["r²SCAN+rVV10 single point with electric field gradients (78 atoms, 60 k-points, spin-polarised): 1.8 min on 16 vCPUs (Intel Xeon).", "r²SCAN+rVV10 single point (78 atoms, 60 k-points, spin-polarised): 5.6 min on 16 vCPUs (AMD EPYC).", "Together these used 2.0 vCPU-hours."]}}